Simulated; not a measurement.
{"formula": "CdSe", "space_group": "R3m", "property": "Seebeck coefficient against doping and temperature", "of": {"carriers": "electrons"}, "method": {"name": "Boltzmann equation at a constant relaxation time, on r²SCAN's bands with spin–orbit coupling and without rVV10", "program": "The DFT code and BoltzTraP2 26.3.1", "known_error": "In our only tests with gaps over 1 eV in r²SCAN, on three oxides and TiCoSb, whose gaps reach 2.2 eV, it fell short of all 14 measured coefficients, typically by a third. Our checks add no k-points between the lines that a note describes, so a value can occasionally be off by several times what they show, above all where many bands cross near an edge, as in a supercell."}, "notes": ["Each mass is that of one parabolic band with as many electrons and the same conductivity or Seebeck coefficient.", "The values without an axis are for grains of all orientations side by side.", "While one sign of carrier conducts, the coefficient depends on how the relaxation time changes with energy, and not on its length. The second set of values has scattering in proportion to the density of states, which in doped crystals missed measurements by more, nearly always falling short, and sometimes had the wrong sign.", "The highest power factor is sought among the dopings of 10¹⁷ to 10²¹ per cm³ that give the coefficient the carriers' own sign, and leave the Fermi level within 0.5 eV of the gap.", "Doping only moves the Fermi level in the static crystal's bands, which is crude at 10²¹ per cm³. Phonon drag and polarons are left out, and whether the crystal can be so doped or so heated isn't calculated."], "caution": "Some of these results are doubtful; see the notes after them.", "values": {"net_doping_per_cm3": [1e+18, 1e+19, 1e+20, 1e+21], "seebeck_coefficient_microvolt_per_K": {"300 K": [-206, -68, null, null], "600 K": [-296, -127, null, null], "900 K": [-353, -173, null, null]}, "seebeck_coefficient_with_scattering_by_density_of_states_microvolt_per_K": {"300 K": [-158, -35, null, null], "600 K": [-239, -76, null, null], "900 K": [-290, -112, null, null]}, "seebeck_coefficient_by_axis_microvolt_per_K": {"a": {"300 K": [-206, -68, null, null], "600 K": [-296, -127, null, null], "900 K": [-353, -173, null, null]}, "c": {"300 K": [-206, -69, null, null], "600 K": [-296, -127, null, null], "900 K": [-354, -174, null, null]}}, "conductivity_over_relaxation_time_1e18_per_ohm_m_s": {"300 K": [0.26, 2.2, null, null], "600 K": [0.23, 2.1, null, null], "900 K": [0.21, 2.0, null, null]}, "conductivity_over_relaxation_time_by_axis_1e18_per_ohm_m_s": {"a": {"300 K": [0.25, 2.2, null, null], "600 K": [0.23, 2.1, null, null], "900 K": [0.21, 1.9, null, null]}, "c": {"300 K": [0.27, 2.3, null, null], "600 K": [0.24, 2.2, null, null], "900 K": [0.22, 2.0, null, null]}}, "undoped_seebeck_coefficient_microvolt_per_K": {"600 K": -672, "900 K": -449}, "undoped_seebeck_coefficient_with_scattering_by_density_of_states_microvolt_per_K": {"600 K": -832, "900 K": -548}, "undoped_seebeck_coefficient_by_axis_microvolt_per_K": {"a": {"600 K": -664, "900 K": -442}, "c": {"600 K": -688, "900 K": -462}}, "undoped_conductivity_over_relaxation_time_1e18_per_ohm_m_s": {"600 K": 0.00024, "900 K": 0.011}, "undoped_conductivity_over_relaxation_time_by_axis_1e18_per_ohm_m_s": {"a": {"600 K": 0.00023, "900 K": 0.011}, "c": {"600 K": 0.00024, "900 K": 0.011}}, "undoped_carriers_of_each_sign_per_cm3": {"600 K": 900000000000000.0, "900 K": 4.6e+16}, "fermi_level_above_the_conduction_band_bottom_eV": {"300 K": [0.02, 0.15, null, null], "600 K": [-0.04, 0.13, null, null], "900 K": [-0.12, 0.1, null, null]}, "conductivity_mass_in_electron_masses": {"300 K": [0.11, 0.13, null, null], "600 K": [0.12, 0.13, null, null], "900 K": [0.13, 0.14, null, null]}, "seebeck_mass_in_electron_masses": {"300 K": [0.1, 0.11, null, null], "600 K": [0.11, 0.11, null, null], "900 K": [0.11, 0.12, null, null]}, "highest_power_factor_over_relaxation_time_1e10_W_per_m_K2_s": {"300 K": 1.2, "600 K": 3.4, "900 K": 6.1}, "doping_at_that_power_factor_per_cm3": {"300 K": 3e+18, "600 K": 9e+18, "900 K": 2e+19}, "seebeck_coefficient_at_that_power_factor_microvolt_per_K": {"300 K": -133, "600 K": -136, "900 K": -132}, "gap_of_these_bands_eV": 1.0}, "structure": {"cell": {"a": 4.315, "c": 31.698}, "sites": [["Cd", "3a", 0, 0, 0], ["Cd", "3a", 0, 0, 0.2222], ["Cd", "3a", 0, 0, 0.4445], ["Se", "3a", 0, 0, 0.0835], ["Se", "3a", 0, 0, 0.3056], ["Se", "3a", 0, 0, 0.5279]], "relaxed_in": "r²SCAN+rVV10", "starting_structure": "a calculated one from the Alexandria database"}, "ground_state": {"method": "r²SCAN+rVV10", "program": "dft", "energy_above_hull_meV_per_atom": 0, "magnetic_order": "none"}, "notes_on_the_results": {"notes": ["The bands have a gap of 1.00 eV, against a gap of 1.12 eV without spin–orbit coupling.", "Within 0.3 eV of their bottom, the conduction bands have minima at Γ (one valley).", "The sums count the calculated bands' states within 1.2 eV of the band edges, with BoltzTraP2's limit on the Fermi function's argument (fd._FD_XMAX) set to 60. For the second set, our script finds the mean squared velocity at each energy in bins of 0.005 meV, on up to eight randomly shifted k-meshes.", "BoltzTraP2 interpolated the bands from 433 k-points that symmetry leaves distinct, and misses further points near the edges by about 1 meV. The crystal's lattice planes lie up to 10.6 Å apart, so each k-point near a band edge was put on a line of 16 across the zone, at right angles to those planes. As a check, the sums were repeated with lines of half as many, and with a Fourier series that is smoother from one line to the next, each time with other random shifts. That changes the given tables of Seebeck coefficients and conductivities by 2% or less, with a coefficient's size taken as at least 86 μV/K and at most 500.", "The undoped values hang on the gap, and the coefficient above all on the assumption that electrons and holes have the same relaxation time. At 600 and 900 K they hold only for a perfect crystal, since a real one's defects can outnumber so few carriers. At 300 K so few carriers cross the gap that they aren't given.", "A null Seebeck coefficient at one doping is where the Fermi level would lie over 0.5 eV beyond the gap, which wasn't calculated.", "The remaining notes are on the crystal's structure and ground state.", "At its size, the gap in r²SCAN+rVV10 is typically 20 to 40% too narrow, by our tests, and can be under half the real one."]}, "run_times": {"this_property": ["r²SCAN single point, 2 runs (6 atoms): 6 s (64 k-points) and 13 s (338 k-points) on 4 vCPUs (AMD EPYC).", "r²SCAN single point with band energies, 2 runs (6 atoms, 64 k-points): 6 s (bands at 3 k-points) and 8 s (bands at 48 k-points) on 4 vCPUs (AMD EPYC).", "r²SCAN+SOC single point with band energies, 2 runs (6 atoms, 64 k-points): 8 s (bands at 42 k-points) and 14 s (bands at 52 k-points) on 16 vCPUs (AMD EPYC).", "r²SCAN+SOC single point with band energies, 2 runs (6 atoms, 64 k-points): 12 s (bands at 3 k-points) and 19 s (bands at 12 k-points) on 4 vCPUs (AMD EPYC).", "r²SCAN+SOC single point with band energies, 2 runs (6 atoms, 64 k-points, bands at 175 k-points): 4.2 to 8.0 min each on 4 vCPUs (Intel Xeon).", "BoltzTraP2, band interpolation and Boltzmann transport, 3 runs (6 atoms, 16 bands): from 47 s (433 irreducible k-points) to 58 s (237 irreducible k-points) on 4 vCPUs (AMD EPYC), summing to 2.6 min.", "BoltzTraP2, band interpolation and search for valleys (6 atoms, 16 bands, 89 irreducible k-points): 12 s on 4 vCPUs (AMD EPYC).", "Together these used 70 vCPU-minutes."]}}